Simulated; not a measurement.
{"formula": "Cs4CaCd3Br12", "space_group": "Im-3m", "property": "relaxed structure and formation energy", "method": {"name": "r²SCAN+rVV10", "program": "dft"}, "notes": ["A learned potential took the relaxation's first steps, and DFT finished it. No distortion of lower symmetry was looked for, except any that an order of spins or orbitals brings, so the crystal may be unstable against one.", "The hull is built from a list of measured and predicted phases of these elements, in the same method. Most of those were relaxed by a learned potential and then loosely by DFT, which in a few left the potential's cell as it was.", "A label such as Br1 counts that element's sites, in the structure's order.", "The formation energy is relative to bcc Cs, fcc Ca, hcp Cd and solid Br₂.", "Our list of phases has no other structure of this formula, so none was compared.", "The gap of a halide in r²SCAN+rVV10 is typically 25 to 35% too narrow, by our tests."], "caution": "Some of these results are doubtful; see the notes after them.", "values": {"formation_energy_eV_per_atom": -1.672, "energy_above_hull_meV_per_atom": 15, "cohesive_energy_eV_per_atom": 3.03, "band_gap_eV": 2.41, "density_g_per_cm3": 4.58, "volume_Å3_per_atom": 33.87, "magnetic_order": "none", "dimensions_of_bonding": 3, "is_polar": false, "nearest_neighbours_Å": {"Cd–Br": 2.72, "Ca–Br": 2.82, "Cs–Br": 3.91}, "neighbours": {"Cs": "12 Br at 3.91 Å [CsBr₁₂ cuboctahedron]", "Ca": "6 Br at 2.82 Å [CaBr₆ octahedron]", "Cd": "6 Br (2 at 2.72 and 4 at 2.77 Å) [CdBr₆ octahedron]", "Br1": "2 Cd at 2.77 Å (180° apart) and 4 Cs at 3.91 Å", "Br2": "1 Cd at 2.72 Å, 1 Ca at 2.82 Å and 4 Cs at 3.91 Å"}, "lowest_mixture_of_other_formulas": [{"formula": "CsCdBr3", "space_group": "P6_3/mmc", "share_of_atoms": 0.75, "formation_energy_eV_per_atom": -1.498, "structure_is_from": "the Materials Project"}, {"formula": "CsCaBr3", "space_group": "Pm-3m", "share_of_atoms": 0.25, "formation_energy_eV_per_atom": -2.254, "structure_is_from": "the Materials Project"}], "energy_above_that_mixture_meV_per_atom": 15}, "structure": {"cell": {"a": 11.065}, "sites": [["Cs", "8c", 0.25, 0.25, 0.25], ["Ca", "2a", 0, 0, 0], ["Cd", "6b", 0, 0.5, 0.5], ["Br", "12d", 0.25, 0, 0.5], ["Br", "12e", 0.2545, 0, 0]], "relaxed_in": "r²SCAN+rVV10", "before_relaxation": {"source": "a calculated one from the Alexandria database", "space_group": "Im-3m", "cell": {"a": 11.301}, "sites": [["Cs", "8c", 0.25, 0.25, 0.25], ["Ca", "2a", 0, 0, 0], ["Cd", "6b", 0, 0.5, 0.5], ["Br", "12d", 0.25, 0, 0.5], ["Br", "12e", 0.2542, 0, 0]]}}, "notes_on_the_results": {"notes": ["Through its 6 Br, Ca shares corners with 6 Cd. Through its 6 Br, Cd shares corners with 2 Ca and 4 Cd (Cd–Br–Cd 180°). That count leaves out Cs.", "No moments survive from a start with parallel spins.", "Whether the band gap is direct is left open, since the calculated cell is nearly 4 copies of a smaller one, whose bands it folds together."], "on_the_method": {"known_error": "On compounds with a large volume per atom in our tests, it missed measured formation enthalpies by 0.06 eV per atom and volumes by 1.7% on average. Its competing phases and elements may have used any of our builds. Put on one zero, their energies agreed within 0.13 meV per atom in nine of ten, but about one magnetic run in fifty ended in another state."}}, "run_times": {"relaxation_and_ground_state": ["The learned potential PET-MAD, first guess at the structure, which DFT may not use (20 atoms): 20 s on 4 vCPUs (Intel Xeon).", "r²SCAN+rVV10 single point, 2 runs (20 atoms): 24 s (4×4×4 k-mesh) and 29 s (3×3×3 k-mesh, spin-polarised) on 4 vCPUs (Intel Xeon).", "r²SCAN+rVV10 relaxation (20 atoms, 3×3×3 k-mesh, 4 steps): 14 s on 16 vCPUs (Intel Xeon).", "r²SCAN+rVV10 single point with band energies, 2 runs (20 atoms, 3×3×3 k-mesh): 14 s (bands at 22 k-points) and 14 s (bands at 8 k-points) on 16 vCPUs (Intel Xeon).", "Together these used 16 vCPU-minutes."]}}